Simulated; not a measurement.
{"film": "ZrAl3", "face": "D0₂₃-ZrAl₃(110)", "precursor": "ZrCp2Cl2", "co_reactants": ["Al(CH3)3"], "abbreviations": {"CpH": "cyclopentadiene, C5H6", "Cp": "cyclopentadienyl, C5H5"}, "about": "A calculated cycle of thermal atomic layer deposition (ALD), in growth on one face of the film itself, so it says nothing of nucleation on another material. Its values are calculated, and use a measurement only where they say so. The precursor and the process may never have been tried, and volatility wasn't calculated. * marks an adsorbed species, (g) a gas and (s) a solid. Formulas show which atoms are joined, and no multiple bonds.", "caveat": "In rev-vdW-DF2's tests of this slab with Cl, CO and an adatom, a finer k-mesh than the energies' moved an energy of adsorption by up to 0.03 eV (1.9%), a wider cell (where the site was the same) by 0.01 eV (0.7%), and more held layers by 0.05 eV (3.6%), where the percentages are of those energies' mean size. The film is taken to be this form of the crystal, though it may grow in another, or be amorphous.", "series": ["Thermal ALD on D0₂₃-ZrAl₃(110) with Al(CH3)3, in which the metal's precursor changes", "Thermal ALD on D0₂₃-ZrAl₃(110) from ZrCp2Cl2, in which the co-reactant changes", "Thermal ALD from ZrCp2Cl2 and Al(CH3)3, in which the film or its face changes"], "conditions": "ZrCp2Cl2 at 10 Pa for 2 s, then Al(CH3)3 at 100 Pa for 10 s, each followed by 5 s in vacuum. Single Al(CH3)3 units are in equilibrium with larger molecules, which are taken to land as such units with no barrier.", "method": {"slab": "The slab was cut from the crystal at rev-vdW-DF2's lattice (a = 4.007, c = 17.296 Å), and is 8.6 Å thick, with its lowest 57% of atoms held and Al outermost. In rev-vdW-DF2 it had the lowest surface energy of 26 endings of 5 low-index faces that aren't polar, each in its smallest cell, at chemical potentials midway between those of the film's equilibria with its two neighbouring solids.", "dft": "Plane-wave PAW DFT in our DFT code. Each adsorbed fragment and each step was calculated alone on a slab about 11 to 14 Å wide. Learned potentials proposed poses and paths, and rev-vdW-DF2 gave the structures and the adsorbates' harmonic vibrations. r²SCAN+rVV10, optB88-vdW and RPBE are single points on those. optB88-vdW is close kin to rev-vdW-DF2, so their agreement shows little. RPBE has no dispersion, and can leave a molecule unbound on those structures, which acts as a false barrier to its landing, so its kinetics means little for bulky precursors.", "network": "The steps were listed by rule: the loss of each ligand, the scissions of small fragments, chosen transfers of H and of ligands, and the ways to volatile products. A step outside that list may be faster. A metal complex or silane that any of our cycles doses is taken only in the pose in which it lands, even where a step makes it on the face. Some have a form that is lower by 0.2 to about 2 eV, so such a step can be far too slow. A larger ligand breaks down only by the one or two routes that a rough search with the learned potential PET-MAD found easiest, and takes H in one order. That choice matters: for one Ru precursor, adding other cycles' carbon fragments cut the growth 7 to 600 times, and the precursor's own deposition thousands of times. The co-reactant by itself runs on all this cycle's steps, which depend on the precursor's ligands, so its own deposit, and whether growth counts as self-limited, can differ greatly between cycles on one face.", "rates": "Harmonic transition-state theory, on the adsorbates' own modes less a saddle's lowest, with those under 50 cm⁻¹ raised to that, and ideal gases with their full entropy. There's no tunnelling, and equivalent paths count once. Diffusion and a molecule's landing in its adsorbed state are assumed to have no barrier. An atom joins or leaves a solid, with no barrier, as a bare adatom. On a flat face a lone one usually lies well above the solid, so the last ligand may leave more easily at a real step or island. A metal atom can also do so with one of the face's O, as at a kink, and in a further run with one halogen. Either can give etching, which may or may not be real. Where DFT's layers of a compound film's own elements, or of Al or Zn, gather into islands, atoms also pass straight between those and the solids, which can speed etching as well as growth, though a step's values are a lone adatom's. Other atoms first have to leave theirs.", "simulation": "Our own mean-field rate equations, with 15 sites a nm² and nothing fitted to measurements, ran from the clean face for up to 100 cycles. Residues can go on building up for thousands, so even a growth that isn't marked as still changing may later fall, or stop. By-products never return, one with a metal, Si or B but no C or H leaves no faster than its vapour pressure in that functional allows (where it isn't also a reactant, and the calculated solids and 100 Pa of O2 can make it up; RPBE's is often many powers of ten above the others', and can give false etching), and the face keeps its structure. In a cycle, residues stay on top and block the face, and a solid that their chemical potentials favour is only noted. The precursor was also run by itself, on the steps that all its cycles on this face share, and once more with its metal's carbides, nitrides, oxides and phosphides free to grow and one atomic layer of the film within reach. Any carbon of its own can also become graphite, with no barrier, in a third such run, and in no other. In those three its own O, and its N except on a nitride, are crowded as its other fragments are. No other solid has a surface of its own, so the model can miss the growth of an oxide that ends a real window. The cycles ended sooner only where they repeated exactly, or were very slow to integrate. Any others are marked as still changing if their deposit varied by over 5% plus 0.005 atoms a nm² in the last 30, unless they swing. A swing's mean can depend on the time steps. The metal and each calculated compound of the film's two elements can grow, with no barrier to nucleation or to mixing, though a bare metal atom reaches a compound only through its pure solid, and one atomic layer of the earlier film can react in each cycle, or in the whole of a reactant's run by itself. Many windows rest on that depth. Bare foreign adatoms that are under 1e-20 a site name no solid, unless the face also holds islands of them, or bare carbon chains.", "crowding": "A fragment's binding weakens as in DFT's layers of it, or of one with the same two or more atoms other than H, and steeply beyond the densest, which a small cell can make too sharp for a large ligand. Any other, and NH3, is raised by the layer's spreading pressure times its van der Waals footprint, and if it's volatile by at most its binding. Any attraction in DFT's layers is left out, unless single atoms gather into islands. A gas with a calculated vapour pressure counts as volatile above 1e-4 Pa, a sharp switch that can itself start or stop the growth. Only this cycle's own layers lend their curves, so another cycle on this face may crowd the same fragment differently. A molecule that may lie on top of the layer takes almost no room, so one that evaporates slowly can pile up past a layer. A metal complex's saddle is raised as its reactants are, and any other by the mean of its two sides. There are no hydrogen bonds between unlike species, so NH3 and H2O are hindered too much. In 5678 of our rev-vdW-DF2 calculations of a fragment or a saddle in a layer of another, made after this rule was chosen, the mean rise was 0.52 eV, and 0.80 eV by this rule, whose mean error was 0.50 eV (77% of the rises' mean size). 40% of those layers were of O, CO, Cl or F, and 75% on pure metals. A full layer can jam, since a step's products need their whole size in it, which can give a false lack of growth. Growth can be very sensitive to those sizes: making one residue 7% smaller cut one cycle's a hundredfold, and giving fragments that differ only in H their own sizes, in place of one, moved some onsets by over 200 K, in several functionals alike. The model also assumes that H crowds only H, that bare metal atoms crowd only each other, that a co-reactant's own O, N, halogen, Si, B, Al or Zn species crowd only each other (but for O beside a halide or oxide precursor), and that all the rest crowd each other. In DFT's layers those groups do crowd each other. The assumption stands in for a real layer's defects and for reactions on top of it, so the groups' amounts can add up to more than a real face holds. One further run has a single group. Where a layer was calculated in two cells, and its lone fragment binds more strongly in the wider one than in the narrower, that gain is left out, as is any smaller repulsion."}, "checks_against_measurements": ["This model missed our pass mark against published processes (70% of each outcome right, and temperatures within 50 K, better than guessing their median and 75% in order). So did an earlier version, whose cases guided its changes. It ran at its own doses, on flat faces, and is fitted to no case, but wasn't built blind to any. Growth counted, self-limited or not, at any temperature that the paper tried, unless one foreign solid stayed favoured. The figures are rev-vdW-DF2's. Its new cases are too few for a pass. Of 6 processes that grew the metal, it grew it in 3, but all of those are just old cases with one more dose. In 6 that grew an oxide or a nitride, it grew no metal, but nothing else either. For 7 precursors, its temperatures of decomposition were a mean 219 K from the published ones (42% of the absolute temperature; +162 K with its sign), or 120 K (23%; +40 K) if their carbon can become graphite, against 85 K for guessing their median. Many of the published ones are only upper bounds, and one is disputed. On the old cases, which are no test of the changes, it grew the metal in 19 of the 24 that did (RPBE in 4, and rev-vdW-DF2 in 2 if every adsorbate crowds every other), and wrongly in 3 of the 11 that didn't. It was off by 78 K (16%; +58 K) in 18 lowest reported temperatures of growth, against 47 K for guessing, and by 267 K (50%; +255 K) in 8 of decomposition, or 126 K (24%; +37 K) with graphite, against 86 K. Temperatures outside 50 to 650 °C count as those ends, and without graphite 9 of the 15 precursors didn't decompose below 650 °C. Most of the processes that grew the metal burn the ligands of Ru, Rh or Ir, and none confirms the model's growth from a chloride, or of a silicide or an aluminide.", "The model also missed our pass mark on published processes for Co, Cu, Ni, Pt, W and four nitrides, with no silicide or aluminide among them. They were listed beforehand, but the model was then changed after runs on closely related cycles, and a few weren't calculated. In rev-vdW-DF2 it grew the metal in 13 of 15 that did (7 if every adsorbate crowds every other, and 4 in RPBE), though two of those were only a Cu precursor's own decomposition. The count stayed at 13 until more of nitrogen's steps were added, which made it 14, but that came after these results had been seen, so the gain is no test. It grew the metal in just 2 of 12 more that had been set aside as poorer tests. It grew a conducting nitride in 2 of 10 that did, and only from 450 °C. Of 28 that gave an oxide, another nitride or nothing, it wrongly grew the conductor in 11 (4 with that crowding), and nothing in 14. With O₂ or O₃ as the only co-reactant, all 12 processes of Co, Cu, Ni and W really gave oxides, but it gave the metal in 7. It was off by a mean 122 K (23% of the absolute temperature; +89 K with its sign) in 11 lowest reported temperatures of growth, most of all on the nitrides, against 79 K for guessing their median. In 11 temperatures of decomposition, many only bounds and none on Cu or Ni, it was off by 264 K (51%; +264 K), or 135 K (26%; +84 K) with graphite, against 66 K. Those figures count as 650 °C the 2 that didn't grow below that, and the 7 that didn't decompose (1 with graphite).", "Against the tabulated enthalpies of 26 whole reactions of 12 precursors (halides, carbonyls and RuO₄), for each molecule of precursor, the mean absolute error was 1.57 eV (47% of the mean size) in rev-vdW-DF2, 1.59 (47%) in r²SCAN+rVV10, 1.94 (57%) in optB88-vdW and 1.76 (52%) in RPBE. Every one was too far uphill in every method, so the methods' spread doesn't show this error. VASP repeated three of them in all but RPBE, and was a further 0.05 to 0.36 eV uphill (2% to 13% of the error). In rev-vdW-DF2, 93 differences between them of over 0.3 eV (5.1 on average) were 15% off, and 95% had the right sign. So rev-vdW-DF2 missed our pass mark (0.5 eV and 15%). For 3 that burn two precursors' ligands, the mean absolute error was 5.53 eV (8.9% of the mean size) in rev-vdW-DF2, 4.46 (7.1%) in r²SCAN+rVV10, 5.67 (9.1%) in optB88-vdW and 4.88 (7.8%) in RPBE. So rev-vdW-DF2 missed our pass mark (the same).", "Against 15 barriers of small molecules on Ru, Rh, Ir and NiAl, derived from measurements (three are those of functionals that match molecular beams, one of them RPBE), the mean absolute error was 0.41 eV (46% of the mean size) in rev-vdW-DF2, 0.50 (55%) in r²SCAN+rVV10, 0.35 (39%) in optB88-vdW and 0.16 (18%) in RPBE. On average rev-vdW-DF2 put the 7 from the gas 0.56 eV (77%) too low, the 5 splittings on the surface 0.29 eV (31%) too low and the 3 recombinations 0.28 eV (22%) too high. In rev-vdW-DF2, 29 differences between them of over 0.2 eV (0.87 on average) were 58% off, and 86% had the right sign. So rev-vdW-DF2 missed our pass mark (0.2 eV and 25%, with differences under 50% off and 85% right in sign). RPBE met it. Trends between faces are barely tested. No measured case had a halogen, a precursor or a large ligand, or was on Mo or a silicide.", "Against 9 binding energies of H, O and small molecules on Ru, Rh and Ir, derived from measurements, the mean absolute error was 0.33 eV (29% of the mean size) in rev-vdW-DF2, 0.49 (43%) in r²SCAN+rVV10, 0.33 (29%) in optB88-vdW and 0.29 (25%) in RPBE. In rev-vdW-DF2, all of them were too strong. RPBE's error is mostly that of NH₃ and two alkanes, which it binds too weakly or not at all. In rev-vdW-DF2, 7 differences between them of over 0.2 eV (0.61 on average) were 25% off, and 100% had the right sign. So rev-vdW-DF2 missed our pass mark (0.2 eV and 25%, with differences under 50% off and 85% right in sign). Trends between faces are barely tested. No measured case had a halogen, a precursor or a large ligand, or was on Mo or a compound."], "this_network": {"fragments": 67, "steps": {"with a saddle": 87, "with no saddle on their lowest proposed path": 3, "with an estimated top": 10, "dropped, since a fragment of theirs falls apart by itself": 1}, "layers": 13}, "how_steps_are_given": "Each functional's list is the reaction energy and the barrier (electronic, in eV), and log10 of the rate constant per second at 200, 300 and 400 °C. All are for the bare face, and count from reactants that lie apart, so crowding changes them. A rate is the constant times each reactant's coverage, and a landing's is for one site at its dose's pressure. The bonds and the prefactor are rev-vdW-DF2's, and the prefactor goes with the electronic barrier at 300 °C. The lists of fastest steps rank only scissions, chosen transfers and desorption, and not additions or most other reverse steps, which may be faster.", "cycle": {"simulation": "rev-vdW-DF2's at 400 °C", "outcome": "the cycles deposit an excess of the co-reactant's metal, with solid C favoured; the co-reactant by itself, from the clean face, goes on depositing its own metal", "route": "A closed route for one unit of film, which doesn't run at any useful rate. It's pieced together from the commonest steps in any of that simulation's cycles, with a preference for taking up a co-reactant and for ordinary by-products. It builds more of a large ligand than it takes up, by running that ligand's breakdown backwards. That is unlikely to be real, as the listed steps can make few other large molecules.", "net": {"reaction": "ZrCp2Cl2(g) + 107/12 Al(CH3)3(g) → ZrAl3(s) + 21/4 Al(CH3)2Cp(g) + 2/3 AlCl3(g) + 65/4 H2(g)", "electronic energy, and free energy at 200, 300 and 400 °C with each gas at 1 bar, in eV": {"rev-vdW-DF2": [8.55, 1.22, 0.19, -0.87], "r²SCAN+rVV10": [10.12, 2.8, 1.77, 0.71], "optB88-vdW": [9.21, 1.89, 0.86, -0.2], "RPBE": [10.12, 2.79, 1.77, 0.7]}, "agreement": "The functionals agree on the sign at 300 °C, where they differ by up to 1.58 eV, or 138% of its mean size."}, "doses": [{"dose": "ZrCp2Cl2", "sum": "ZrCp2Cl2(g) + 2/3 Al* → Zr(Cp)* + 2/3 AlCl3(g) + cyclo[CCCHCHCH]* + H2(g)", "steps": [{"step": "ZrCp2Cl2(g) → ZrCp2Cl2*", "rev-vdW-DF2": [-0.99, 0.0, 3.7, 3.6, 3.6], "r²SCAN+rVV10": [-1.04, 0.0, 3.7, 3.6, 3.6], "optB88-vdW": [-1.1, 0.0, 3.7, 3.6, 3.6], "RPBE": [-0.01, 0.0, -1.2, -1.0, -0.8]}, {"step": "ZrCp2Cl2* → Zr(cyclo[CCHCHCHCH])CpCl2* + H*", "rev-vdW-DF2": [-0.28, 0.83, 5.4, 6.6, 7.5], "r²SCAN+rVV10": [-0.26, 0.89, 4.8, 6.1, 7.1], "optB88-vdW": [-0.25, 0.88, 4.8, 6.1, 7.1], "RPBE": [0.44, 1.16, 1.9, 3.7, 5.0], "bonds_at_the_saddle": "C–H 1.37 Å", "log10_prefactor": 13.9}, {"step": "Zr(cyclo[CCHCHCHCH])CpCl2* → ZrCpCl2* + cyclo[CCHCHCHCH]*", "rev-vdW-DF2": [-0.03, 0.38, 8.8, 9.5, 10.0], "r²SCAN+rVV10": [-0.01, 0.42, 8.4, 9.2, 9.8], "optB88-vdW": [0.01, 8.8, 9.5, 10.0], "RPBE": [-0.34, 0.28, 9.9, 10.4, 10.7], "bonds_at_the_saddle": "Zr–C 3.47 Å", "log10_prefactor": 12.9}, {"step": "ZrCpCl2* → ZrCpCl* + Cl*", "rev-vdW-DF2": [-0.2, 8.8, 9.5, 10.0], "r²SCAN+rVV10": [-0.21, 0.45, 8.1, 8.9, 9.5], "optB88-vdW": [-0.17, 8.7, 9.4, 9.9], "RPBE": [-0.31, 0.36, 9.1, 9.8, 10.2], "bonds_at_the_saddle": "Zr–Cl 3.45 Å", "log10_prefactor": 12.9}, {"step": "ZrCpCl* → Zr(Cp)* + Cl*", "rev-vdW-DF2": [-0.09, 0.53, 7.4, 8.4, 9.1], "r²SCAN+rVV10": [-0.06, 0.61, 6.6, 7.7, 8.5], "optB88-vdW": [-0.09, 0.52, 7.5, 8.5, 9.2], "RPBE": [-0.23, 0.46, 8.2, 9.0, 9.6], "bonds_at_the_saddle": "Zr–Cl 3.46 Å", "log10_prefactor": 13.0}, {"step": "cyclo[CCHCHCHCH]* → cyclo[CCCHCHCH]* + H*", "rev-vdW-DF2": [-0.02, 0.97, 3.9, 5.4, 6.5], "r²SCAN+rVV10": [-0.03, 0.94, 4.2, 5.6, 6.7], "optB88-vdW": [0.04, 1.06, 2.9, 4.6, 5.8], "RPBE": [0.32, 1.26, 0.8, 2.8, 4.3], "bonds_at_the_saddle": "C–H 1.59 Å", "log10_prefactor": 14.0}, {"step": "Al* + Cl* → AlCl*", "times": "2/3", "rev-vdW-DF2": [0.34, 0.62, 6.2, 7.3, 8.1], "r²SCAN+rVV10": [0.29, 0.7, 5.2, 6.5, 7.5], "optB88-vdW": [0.33, 0.59, 6.4, 7.5, 8.3], "RPBE": [0.24, 0.61, 6.2, 7.4, 8.2], "bonds_at_the_saddle": "Al–Cl 2.81 Å", "log10_prefactor": 12.7}, {"step": "AlCl* + Cl* → AlCl2*", "times": "2/3", "rev-vdW-DF2": [-0.1, 0.17, 10.8, 11.2, 11.4], "r²SCAN+rVV10": [-0.02, 0.27, 9.8, 10.3, 10.6], "optB88-vdW": [-0.12, 0.15, 11.0, 11.3, 11.5], "RPBE": [-0.02, 0.21, 10.3, 10.8, 11.0], "bonds_at_the_saddle": "Al–Cl 3.08 Å", "log10_prefactor": 12.6}, {"step": "AlCl2* + Cl* → AlCl3*", "times": "2/3", "rev-vdW-DF2": [0.02, 0.16, 10.7, 11.0, 11.2], "r²SCAN+rVV10": [-0.03, 0.16, 10.6, 10.9, 11.1], "optB88-vdW": [-0.02, 0.15, 10.8, 11.1, 11.3], "RPBE": [0.08, 0.23, 9.9, 10.3, 10.6], "bonds_at_the_saddle": "Al–Cl 2.97 Å", "log10_prefactor": 12.4}, {"step": "AlCl3* → AlCl3(g)", "times": "2/3", "rev-vdW-DF2": [2.21, 2.21, -6.4, -2.5, 0.3], "r²SCAN+rVV10": [2.31, 2.31, -7.4, -3.3, -0.4], "optB88-vdW": [2.2, 2.2, -6.2, -2.3, 0.4], "RPBE": [1.38, 1.38, 2.5, 4.9, 6.5], "log10_prefactor": 17.0}, {"step": "2 H* → H2*", "note": "Its top is the highest of several saddles.", "rev-vdW-DF2": [0.5, 1.0, 2.9, 4.7, 6.0], "r²SCAN+rVV10": [0.6, 1.1, 1.8, 3.8, 5.2], "optB88-vdW": [0.48, 1.07, 2.1, 4.1, 5.5], "RPBE": [0.38, 1.03, 2.6, 4.5, 5.8], "bonds_at_the_saddle": "H–H 1.08 Å", "log10_prefactor": 13.5}, {"step": "H2* → H2(g)", "rev-vdW-DF2": [0.06, 0.06, 11.4, 11.4, 11.3], "r²SCAN+rVV10": [0.05, 0.05, 11.5, 11.4, 11.4], "optB88-vdW": [0.07, 0.07, 11.3, 11.3, 11.2], "RPBE": [-0.01, 0.0, 12.1, 11.9, 11.8], "log10_prefactor": 11.9}]}, {"dose": "Al(CH3)3", "sum": "Zr(Cp)* + 107/12 Al(CH3)3(g) + cyclo[CCCHCHCH]* → ZrAl3(s) + 21/4 Al(CH3)2Cp(g) + 2/3 Al* + 61/4 H2(g)", "steps": [{"step": "Zr(Cp)* → Zr(cyclo[CCHCHCHCH])* + H*", "rev-vdW-DF2": [0.56, 1.76, -4.6, -1.7, 0.4], "r²SCAN+rVV10": [0.59, 1.84, -5.6, -2.5, -0.3], "optB88-vdW": [0.58, 1.83, -5.4, -2.3, -0.1], "RPBE": [0.76, 1.98, -7.0, -3.6, -1.2], "bonds_at_the_saddle": "C–H 1.61 Å", "log10_prefactor": 13.8}, {"step": "Zr(cyclo[CCHCHCHCH])* → Zr* + cyclo[CCHCHCHCH]*", "rev-vdW-DF2": [1.69, 2.29, -10.9, -6.7, -3.7], "r²SCAN+rVV10": [1.77, 2.48, -12.9, -8.3, -5.1], "optB88-vdW": [1.63, 2.25, -10.5, -6.3, -3.4], "RPBE": [1.57, 2.3, -10.9, -6.7, -3.8], "bonds_at_the_saddle": "Zr–C 3.70 Å", "log10_prefactor": 13.5}, {"step": "Al(CH3)3(g) → Al(CH3)3*", "times": "107/12", "rev-vdW-DF2": [-1.23, 0.0, 5.0, 4.9, 4.9], "r²SCAN+rVV10": [-1.44, 0.0, 5.0, 4.9, 4.9], "optB88-vdW": [-1.17, 0.0, 5.0, 4.9, 4.9], "RPBE": [-0.35, 0.0, 2.8, 2.4, 2.1]}, {"step": "Al(CH3)3* → Al(CH3)2* + CH3*, with no saddle by assumption", "times": "107/12", "note": "Many starts of Al(CH3)3* fell apart as they relaxed on the learned potential PET-MAD, so the simulation lets it split and rejoin with no saddle, beside any path that has one. DFT didn't test that.", "reaction_energy_eV": {"rev-vdW-DF2": 0.03, "r²SCAN+rVV10": 0.13, "optB88-vdW": 0.02, "RPBE": -0.11}}, {"step": "Al(CH3)2* → Al(CH3)* + CH3*", "times": "107/12", "rev-vdW-DF2": [-0.11, 0.01, 12.6, 12.7, 12.7], "r²SCAN+rVV10": [-0.11, 0.04, 12.3, 12.4, 12.4], "optB88-vdW": [-0.12, 0.0, 12.7, 12.7, 12.7], "RPBE": [-0.23, 0.0, 12.7, 12.7, 12.7], "bonds_at_the_saddle": "Al–C 2.52 Å", "log10_prefactor": 12.7}, {"step": "Al(CH3)* → Al* + CH3*", "times": "11/3", "rev-vdW-DF2": [0.13, 0.81, 3.8, 5.2, 6.2], "r²SCAN+rVV10": [0.23, 0.9, 2.8, 4.4, 5.5], "optB88-vdW": [0.11, 0.82, 3.6, 5.1, 6.1], "RPBE": [0.17, 0.91, 2.7, 4.3, 5.5], "bonds_at_the_saddle": "Al–C 2.36 Å", "log10_prefactor": 12.3}, {"step": "CH3* → CH2* + H*", "times": "65/4", "rev-vdW-DF2": [-0.19, 1.27, -0.1, 2.0, 3.5], "r²SCAN+rVV10": [-0.21, 1.28, -0.2, 1.9, 3.4], "optB88-vdW": [-0.19, 1.35, -0.9, 1.3, 2.9], "RPBE": [-0.04, 1.44, -1.8, 0.6, 2.3], "bonds_at_the_saddle": "C–H 1.62 Å", "log10_prefactor": 13.2}, {"step": "CH2* → CH* + H*", "times": "65/4", "rev-vdW-DF2": [0.4, 1.18, 2.0, 3.9, 5.3], "r²SCAN+rVV10": [0.32, 1.28, 0.9, 3.1, 4.6], "optB88-vdW": [0.4, 1.22, 1.6, 3.6, 5.0], "RPBE": [0.58, 1.36, 0.1, 2.4, 4.0], "bonds_at_the_saddle": "C–H 1.75 Å", "log10_prefactor": 14.3}, {"step": "2 CH* → C2H2*", "times": "13/2", "rev-vdW-DF2": [-0.13, 0.97, 2.0, 3.8, 5.0], "r²SCAN+rVV10": [-0.02, 1.27, -1.2, 1.1, 2.8], "optB88-vdW": [-0.02, 1.03, 1.3, 3.3, 4.6], "RPBE": [-0.18, 0.96, 2.1, 3.9, 5.1], "bonds_at_the_saddle": "C–C 2.19 Å", "log10_prefactor": 12.3}, {"step": "C2H2* → CHC* + H*", "times": "13/2", "rev-vdW-DF2": [0.8, 1.63, -2.1, 0.7, 2.7], "r²SCAN+rVV10": [0.99, 1.89, -4.8, -1.6, 0.7], "optB88-vdW": [0.78, 1.61, -1.8, 0.9, 2.8], "RPBE": [0.84, 1.67, -2.4, 0.4, 2.4], "bonds_at_the_saddle": "C–H 1.92 Å", "log10_prefactor": 15.1}, {"step": "CHC* + CH* → CHCHC*", "times": "13/4", "rev-vdW-DF2": [-0.54, 0.82, 3.9, 5.4, 6.5], "r²SCAN+rVV10": [-0.48, 0.86, 3.4, 5.1, 6.2], "optB88-vdW": [-0.48, 0.84, 3.6, 5.2, 6.3], "RPBE": [-0.64, 0.81, 3.9, 5.5, 6.5], "bonds_at_the_saddle": "C–C 2.09 Å", "log10_prefactor": 12.6}, {"step": "CHCHC* + CHC* → CCHCHCHC*", "times": "13/4", "rev-vdW-DF2": [-0.3, 0.87, 3.7, 5.3, 6.4], "r²SCAN+rVV10": [-0.37, 0.97, 2.6, 4.4, 5.7], "optB88-vdW": [-0.36, 0.88, 3.5, 5.2, 6.3], "RPBE": [-0.44, 0.95, 2.8, 4.6, 5.8], "bonds_at_the_saddle": "C–C 2.12 Å", "log10_prefactor": 12.9}, {"step": "CCHCHCHC* → cyclo[CCCHCHCH]*", "times": "13/4", "rev-vdW-DF2": [-0.64, 0.34, 9.3, 10.0, 10.4], "r²SCAN+rVV10": [-0.59, 0.44, 8.2, 9.1, 9.6], "optB88-vdW": [-0.51, 0.4, 8.7, 9.4, 10.0], "RPBE": [-0.65, 0.3, 9.8, 10.3, 10.7], "bonds_at_the_saddle": "C–C 2.25 Å", "log10_prefactor": 13.0}, {"step": "cyclo[CCCHCHCH]* + H* → cyclo[CCHCHCHCH]*", "times": "17/4", "rev-vdW-DF2": [0.02, 1.0, 2.6, 4.5, 5.8], "r²SCAN+rVV10": [0.03, 0.97, 2.9, 4.7, 6.0], "optB88-vdW": [-0.04, 1.03, 2.3, 4.2, 5.6], "RPBE": [-0.32, 0.94, 3.1, 4.9, 6.2], "bonds_at_the_saddle": "C–H 1.59 Å", "log10_prefactor": 13.2}, {"step": "cyclo[CCHCHCHCH]* + H* → (Cp)*", "times": "21/4", "rev-vdW-DF2": [-0.28, 0.95, 3.2, 4.9, 6.1], "r²SCAN+rVV10": [-0.3, 0.99, 2.8, 4.5, 5.8], "optB88-vdW": [-0.25, 1.07, 1.9, 3.8, 5.2], "RPBE": [-0.3, 1.12, 1.4, 3.4, 4.9], "bonds_at_the_saddle": "C–H 1.67 Å", "log10_prefactor": 13.2}, {"step": "Al(CH3)* + (Cp)* → Al(CH3)(Cp)*", "times": "21/4", "note": "Its lowest proposed path had no saddle. Any further barrier is the height of a pose on that path over the lowest one.", "rev-vdW-DF2": [0.25, 0.25, 9.6, 10.1, 10.5], "r²SCAN+rVV10": [0.31, 0.31, 8.9, 9.5, 10.0], "optB88-vdW": [0.24, 0.24, 9.7, 10.2, 10.6], "RPBE": [0.41, 0.41, 7.9, 8.7, 9.3], "log10_prefactor": 12.3}, {"step": "Al(CH3)(Cp)* + CH3* → Al(CH3)2(Cp)*", "times": "21/4", "rev-vdW-DF2": [0.05, 0.05, 10.5, 10.6, 10.7], "r²SCAN+rVV10": [-0.04, 0.0, 11.4, 11.3, 11.3], "optB88-vdW": [0.08, 0.08, 10.2, 10.4, 10.5], "RPBE": [0.28, 0.28, 8.2, 8.7, 9.0], "bonds_at_the_saddle": "Al–C 2.35 Å", "log10_prefactor": 11.1}, {"step": "Al(CH3)2(Cp)* → Al(CH3)2Cp(g)", "times": "21/4", "rev-vdW-DF2": [1.44, 1.44, 4.2, 6.7, 8.5], "r²SCAN+rVV10": [1.59, 1.59, 2.7, 5.5, 7.4], "optB88-vdW": [1.38, 1.38, 4.9, 7.3, 9.0], "RPBE": [0.12, 0.12, 13.0, 13.1, 13.1], "log10_prefactor": 19.4}, {"step": "2 H* → H2*", "times": "61/4", "values": "as above"}, {"step": "H2* → H2(g)", "times": "61/4", "values": "as above"}, {"step": "Zr* → Zr(s)", "reaction_energy_eV": {"rev-vdW-DF2": -0.55, "r²SCAN+rVV10": -0.43, "optB88-vdW": -0.56, "RPBE": -0.34}}, {"step": "1/2 Zr(s) + Al* → 1/2 ZrAl2(s)", "times": "2", "reaction_energy_eV": {"rev-vdW-DF2": -0.83, "r²SCAN+rVV10": -0.98, "optB88-vdW": -0.8, "RPBE": -0.8}}, {"step": "ZrAl2(s) + Al* → ZrAl3(s)", "reaction_energy_eV": {"rev-vdW-DF2": -0.38, "r²SCAN+rVV10": -0.33, "optB88-vdW": -0.37, "RPBE": -0.32}}]}]}, "competing_reactions": {"fastest_steps_of_each_reactant_and_ligand": {"ZrCp2Cl2*": [{"step": "ZrCp2Cl2* → ZrCp2Cl2(g)", "rev-vdW-DF2": [0.99, 0.99, 7.5, 9.1, 10.3], "r²SCAN+rVV10": [1.04, 1.04, 6.9, 8.7, 9.9], "optB88-vdW": [1.1, 1.1, 6.3, 8.2, 9.5], "RPBE": [0.01, 0.01, 13.0, 13.1, 13.1], "log10_prefactor": 17.8}, {"step": "ZrCp2Cl2* → ZrCp2Cl* + Cl*", "rev-vdW-DF2": [-0.54, 7.6, 8.3, 8.9], "r²SCAN+rVV10": [-0.48, 0.43, 7.2, 8.0, 8.6], "optB88-vdW": [-0.5, 0.43, 7.3, 8.1, 8.6], "RPBE": [-0.3, 0.84, 2.8, 4.4, 5.5], "bonds_at_the_saddle": "Zr–Cl 3.39 Å", "log10_prefactor": 11.8}, {"step": "ZrCp2Cl2* + Al(CH3)3* → ZrCp2Cl* + Al(CH3)3Cl*", "note": "Its top isn't a converged saddle, but is held where a learned potential's was.", "rev-vdW-DF2": [0.16, 0.6, 7.2, 8.3, 9.1], "r²SCAN+rVV10": [0.36, 0.83, 4.8, 6.4, 7.4], "optB88-vdW": [0.05, 0.4, 9.3, 10.1, 10.6], "RPBE": [0.12, 0.8, 5.1, 6.6, 7.7], "log10_prefactor": 13.6}], "Al(CH3)3*": [{"step": "Al(CH3)3* → Al(CH3)2* + CH3*", "note": "In DFT further bonds parted beyond its top.", "rev-vdW-DF2": [0.03, 0.03, 12.6, 12.6, 12.7], "r²SCAN+rVV10": [0.13, 0.13, 12.4, 12.4, 12.5], "optB88-vdW": [0.02, 0.02, 12.6, 12.6, 12.7], "RPBE": [-0.11, 0.01, 12.7, 12.7, 12.7], "bonds_at_the_saddle": "Al–C 2.56 Å", "log10_prefactor": 12.9}, {"step": "ZrCp2Cl2* + Al(CH3)3* → ZrCp2Cl* + Al(CH3)3Cl*", "values": "as above"}, {"step": "Al(CH3)3* → Al(CH3)3(g)", "rev-vdW-DF2": [1.23, 1.23, 5.9, 8.0, 9.4], "r²SCAN+rVV10": [1.44, 1.44, 3.6, 6.1, 7.8], "optB88-vdW": [1.17, 1.17, 6.4, 8.4, 9.8], "RPBE": [0.35, 0.35, 13.0, 13.1, 13.1], "log10_prefactor": 18.8}], "(Cp)*": [{"step": "(Cp)* → cyclo[CCHCHCHCH]* + H*", "rev-vdW-DF2": [0.28, 1.22, 1.5, 3.5, 4.9], "r²SCAN+rVV10": [0.3, 1.29, 0.8, 2.9, 4.4], "optB88-vdW": [0.25, 1.32, 0.5, 2.7, 4.2], "RPBE": [0.3, 1.41, -0.5, 1.8, 3.4], "bonds_at_the_saddle": "C–H 1.67 Å", "log10_prefactor": 14.2}], "CH3*": [{"step": "CH3* → CH2* + H*", "values": "as above"}, {"step": "CH3* → CH3(g)", "rev-vdW-DF2": [2.19, 2.19, -6.6, -2.8, -0.2], "r²SCAN+rVV10": [2.03, 2.03, -5.0, -1.5, 1.0], "optB88-vdW": [2.19, 2.19, -6.7, -2.8, -0.2], "RPBE": [1.84, 1.84, -3.0, 0.2, 2.4], "log10_prefactor": 16.4}]}, "the_precursor_alone": {"about": "One dose and purge of the precursor on the clean face at 400 °C, in rev-vdW-DF2's simulation.", "gases_given_off_less_taken_up_per_nm2": {"H2(g)": 2.9, "ZrCp2Cl2(g)": -1.2, "ZrCl4(g)": 0.48, "AlCl(g)": 0.31, "AlCl3(g)": 0.083, "AlCp(g)": 0.035, "C2H2(g)": 0.018}, "left_on_each_nm2": {"C*": 0.94, "cyclo[CCCHCHCH]*": 0.69, "CCHCHCC*": 0.6, "C2*": 0.56, "Zr(cyclo[CCHCHCHCH])*": 0.43, "Zr(Cp)*": 0.29}, "one_of_its_routes": "ZrCp2Cl2(g) → 1/2 Zr(Cp)* + 1/2 ZrCl4(g) + 3/2 cyclo[CCCHCHCH]* + 3/2 H2(g)", "steps": [{"step": "ZrCp2Cl2(g) → ZrCp2Cl2*", "values": "as above"}, {"step": "ZrCp2Cl2* → ZrCp2Cl* + Cl*", "values": "as above"}, {"step": "ZrCp2Cl* → ZrCpCl* + (Cp)*", "rev-vdW-DF2": [-0.26, 5.6, 6.9, 7.9], "r²SCAN+rVV10": [-0.31, 5.6, 6.9, 7.9], "optB88-vdW": [-0.16, 0.85, 4.6, 6.1, 7.2], "RPBE": [-0.22, 0.99, 3.1, 4.9, 6.1], "bonds_at_the_saddle": "Zr–C 3.18 Å", "log10_prefactor": 13.6}, {"step": "ZrCpCl* → Zr(Cp)* + Cl*", "times": "1/2", "values": "as above"}, {"step": "ZrCpCl* → ZrCl* + (Cp)*", "times": "1/2", "note": "Its top is the highest of several saddles.", "rev-vdW-DF2": [1.12, 1.74, -4.5, -1.3, 0.9], "r²SCAN+rVV10": [1.22, 1.88, -6.0, -2.5, -0.1], "optB88-vdW": [1.08, 1.68, -3.8, -0.8, 1.4], "RPBE": [0.94, 1.55, -2.5, 0.3, 2.3], "bonds_at_the_saddle": "Zr–C 4.04 Å", "log10_prefactor": 14.0}, {"step": "(Cp)* → cyclo[CCHCHCHCH]* + H*", "times": "3/2", "values": "as above"}, {"step": "cyclo[CCHCHCHCH]* → cyclo[CCCHCHCH]* + H*", "times": "3/2", "values": "as above"}, {"step": "ZrCl* + Cl* → ZrCl2*", "times": "1/2", "rev-vdW-DF2": [-0.1, 0.6, 6.4, 7.6, 8.3], "r²SCAN+rVV10": [-0.11, 0.66, 5.8, 7.0, 7.9], "optB88-vdW": [-0.1, 0.59, 6.5, 7.6, 8.4], "RPBE": [0.0, 0.65, 6.0, 7.2, 8.0], "bonds_at_the_saddle": "Zr–Cl 3.36 Å", "log10_prefactor": 12.8}, {"step": "ZrCl2* + Cl* → ZrCl3*", "times": "1/2", "rev-vdW-DF2": [0.16, 0.55, 6.2, 7.3, 8.0], "r²SCAN+rVV10": [0.21, 0.63, 5.4, 6.6, 7.4], "optB88-vdW": [0.16, 0.54, 6.3, 7.4, 8.1], "RPBE": [0.35, 0.72, 4.5, 5.9, 6.8], "bonds_at_the_saddle": "Zr–Cl 3.37 Å", "log10_prefactor": 12.2}, {"step": "ZrCl3* + Cl* → ZrCl4*", "times": "1/2", "rev-vdW-DF2": [-0.47, 0.5, 7.4, 8.4, 9.0], "r²SCAN+rVV10": [-0.55, 0.57, 6.6, 7.7, 8.5], "optB88-vdW": [-0.49, 0.46, 7.9, 8.7, 9.3], "RPBE": [-0.35, 0.46, 7.9, 8.7, 9.3], "bonds_at_the_saddle": "Zr–Cl 5.70 Å", "log10_prefactor": 12.8}, {"step": "ZrCl4* → ZrCl4(g)", "times": "1/2", "rev-vdW-DF2": [2.44, 2.44, -7.7, -3.3, -0.3], "r²SCAN+rVV10": [2.6, 2.6, -9.4, -4.8, -1.6], "optB88-vdW": [2.44, 2.44, -7.7, -3.3, -0.3], "RPBE": [1.11, 1.11, 6.5, 8.4, 9.7], "log10_prefactor": 18.1}, {"step": "2 H* → H2*", "times": "3/2", "values": "as above"}, {"step": "H2* → H2(g)", "times": "3/2", "values": "as above"}]}, "by_thermodynamics": {"about": "Each reactant's most favourable overall reaction by itself or with the film, whatever its rate, among the calculated solids and this network's gases, by rev-vdW-DF2's free energy at 300 °C.", "ZrCp2Cl2": {"reaction": "38/13 ZrAl3(s) + ZrCp2Cl2(g) → 2.026 Al4C3(s) + 2/3 AlCl3(s) + 51/13 ZrC(s) + 5 H2(g)", "electronic energy, and free energy at 200, 300 and 400 °C with each gas at 1 bar, in eV": {"rev-vdW-DF2": [-3.71, -6.66, -7.0, -7.36], "r²SCAN+rVV10": [-4.16, -7.1, -7.44, -7.8], "optB88-vdW": [-5.11, -8.06, -8.4, -8.76], "RPBE": [0.45, -2.49, -2.83, -3.19]}, "agreement": "The functionals agree on the sign at 300 °C, where they differ by up to 5.57 eV, or 87% of its mean size."}, "Al(CH3)3": {"reaction": "9/13 ZrAl3(s) + Al(CH3)3(g) → 10/13 Al4C3(s) + 9/13 ZrC(s) + 9/2 H2(g)", "electronic energy, and free energy at 200, 300 and 400 °C with each gas at 1 bar, in eV": {"rev-vdW-DF2": [0.05, -2.14, -2.42, -2.72], "r²SCAN+rVV10": [0.12, -2.06, -2.35, -2.65], "optB88-vdW": [-0.24, -2.43, -2.71, -3.01], "RPBE": [1.48, -0.71, -0.99, -1.29]}, "agreement": "The functionals agree on the sign at 300 °C, where they differ by up to 1.72 eV, or 81% of its mean size."}}, "decomposition_in_the_gas": {"method": "Single points in Gaussian bases in our DFT code, on PBE0-D3(BJ) structures, for the single steps that a search with the learned potential OrbMol-v2 found likeliest. Saddles have transition-state theory's rates, and bonds that break without one a ceiling, from rejoining at every collision. The rates are for 10 Pa of the vapour in 100 Pa of N2, and are forward ones alone, so less is lost where the products rejoin. Surfaces, chains and routes of several steps aren't counted, and can be far faster. Against 5 measured rates of silanes' and aluminium alkyls' eliminations at high pressure, the rates were off by a mean factor of 18.1 in ωB97M-V, 19.8 in PBE0-D3(BJ) and 86.0 in r²SCAN-D4. As free-energy barriers, in ωB97M-V, 8 differences between them of over 0.2 eV (0.68 on average) were 29% off, and 100% had the right sign. So ωB97M-V missed our pass mark (tenfold, with differences under 50% off and 85% right in sign). No transition metal's rate was checked, nor the slowing at low pressure. These rates aren't in the simulation.", "ZrCp2Cl2": {"fastest_at_400_°C": "ZrCp2Cl2 → ZrCpCl2 + Cp", "log10 of a ceiling on the calculated channels' forward rate per second at 200, 300 and 400 °C": {"ωB97M-V": [-19.7, -12.6, -7.7], "PBE0-D3(BJ)": [-18.7, -11.8, -7.0], "r²SCAN-D4": [-17.4, -10.7, -6.1], "ωB97M(2)": [-21.2, -13.9, -8.8]}}, "Al(CH3)3": {"fastest_at_400_°C": "Al(CH3)3 → Al(CH3)2 + CH3", "log10 of a ceiling on the calculated channels' forward rate per second at 200, 300 and 400 °C": {"ωB97M-V": [-21.6, -14.8, -9.9], "PBE0-D3(BJ)": [-18.9, -12.6, -8.1], "r²SCAN-D4": [-17.6, -11.4, -7.1], "ωB97M(2)": [-21.1, -14.3, -9.6], "CCSD(T)": [-20.3, -13.7, -9.0]}}}}, "simulated_growth": {"about": "Simulated every 25 °C. Growth is the metal's atoms a nm² in the last cycle, and counts from 0.15. It's unlimited, as in chemical vapour deposition, if it's over 30 or if a dose of the precursor by itself still deposits over a quarter as much after 200 to 1,900 s of it, on the shared steps, which lack any traps or routes that this cycle's add. That deposit may then still be changing, by tenfold or more. What one reactant deposits otherwise is named at about that share, and etching is a net loss of the metal. Such rates assume an endless supply of gas. Self-limited growth needn't be saturated, since the cycle may clear the residues that stop a reactant by itself. A window is where growth is self-limited, the metal's share of the deposit is within 9 at.% of the film's, the precursor doesn't go on depositing with its residues, and no foreign solid is named. One is named only if it's favoured at the end of every dose (in unlimited growth, of the precursor's), among the elements and the incomplete set of compounds, nearly all binary, that were calculated. The face also has to hold over one atom a nm² of each of its foreign elements, even if only in whole ligands, so a solid may be favoured within a window too. Of several, the one that gains most for each of its atoms is named, though another may be more stable. All four functionals put every checked deposition from a halide, a carbonyl or RuO4 too far uphill, by about half of its enthalpy's mean size, so a lack of growth, or etching, may be false even where they agree.", "doubt": "The precursor's carbon has no sink in the model's main runs, so any that stays shuts the face, and limits the growth by assumption. A lack of deposition by the precursor alone, or a window's upper end, is therefore no sign that it's stable. In the other limit, if its carbon can also become graphite with no barrier, which may be too easy, the precursor alone first goes on depositing at 375 °C in rev-vdW-DF2. Only bare C atoms and chains become graphite, so any other fragments can jam the face, and delay that by over 100 K.", "rev-vdW-DF2": {"outcomes": {"50 to 125 °C": "no growth of ZrAl3, with solid ZrC favoured", "150 to 300 °C": "no growth of ZrAl3, with solid C favoured", "325 °C": "no growth of ZrAl3, with solid C favoured; the co-reactant by itself, from the clean face, goes on depositing its own metal", "350 to 650 °C": "the cycles deposit an excess of the co-reactant's metal, with solid C favoured; the co-reactant by itself, from the clean face, goes on depositing its own metal"}, "°C": [100, 150, 200, 250, 300, 350, 400], "Zr in a cycle": [0, 0, 0, 0, 0, 0, 0], "Al in a cycle": [0, 0, 0, 0, 0.079, 1.1, 11], "Zr from the precursor alone, with no sink for its carbon": [0, 0, 0, 0, 0, 0, 0], "Zr from the precursor alone, if its residues can form solids, and its carbon graphite, with no barrier": [0, 0, 0, 0, 0, 0.055, 0.4], "atoms from Al(CH3)3 alone, in one dose after a long exposure of the clean face": [0, 0, 0, 0, 0.059, 1.0, 11], "still_changing_in_the_last_cycle": "300 °C", "C left in broken ligands by its first dose": [1.2, 5.5, 6.1, 6.3, 7.2, 9.8, 11], "at_325_°C_where_the_cycles_give_no_growth": {"left_on_each_nm2": {"Al*": 10, "cyclo[CCCHCHCH]*": 2.2, "Zr(Cp)*": 0.47, "CHCHC*": 0.28}}}, "r²SCAN+rVV10": {"outcomes": {"50 °C": "no growth of ZrAl3", "75 to 150 °C": "no growth of ZrAl3, with solid ZrC favoured", "175 to 250 °C": "no growth of ZrAl3, with solid C favoured", "275 to 300 °C": "no growth of ZrAl3, with solid C favoured; the co-reactant by itself, from the clean face, goes on depositing its own metal", "325 to 650 °C": "the cycles deposit an excess of the co-reactant's metal, with solid C favoured; the co-reactant by itself, from the clean face, goes on depositing its own metal"}, "°C": [100, 150, 200, 250, 300, 350, 400], "Zr in a cycle": [0, 0, 0, 0, 0, 0, 0], "Al in a cycle": [0, 0, 0, 0.041, 0.82, 9.3, 74], "Zr from the precursor alone, with no sink for its carbon": [0, 0, 0, 0, 0, 0, 0.0058], "Zr from the precursor alone, if its residues can form solids, and its carbon graphite, with no barrier": [0, 0, 0, 0, 0, 0, 0.072], "atoms from Al(CH3)3 alone, in one dose after a long exposure of the clean face": [0, 0, 0, 0.042, 0.79, 9.2, 74], "still_changing_in_the_last_cycle": "250 °C", "C left in broken ligands by its first dose": [0.13, 3.9, 5.9, 5.7, 5.8, 6.6, 8.4], "at_300_°C_where_the_cycles_give_no_growth": {"left_on_each_nm2": {"Al*": 6.2, "Al(CH3)*": 1.4, "Zr(cyclo[CCHCHCHCH])(Cp)*": 0.95, "cyclo[CCCHCHCH]*": 0.89}}}, "optB88-vdW": {"outcomes": {"50 to 150 °C": "no growth of ZrAl3, with solid ZrC favoured", "175 to 300 °C": "no growth of ZrAl3, with solid C favoured", "325 to 350 °C": "no growth of ZrAl3, with solid C favoured; the co-reactant by itself, from the clean face, goes on depositing its own metal", "375 to 650 °C": "the cycles deposit an excess of the co-reactant's metal, with solid C favoured; the co-reactant by itself, from the clean face, goes on depositing its own metal"}, "°C": [100, 150, 200, 250, 300, 350, 400], "Zr in a cycle": [0, 0, 0, 0, 0, 0, 0], "Al in a cycle": [0, 0, 0, 0, 0.023, 0.94, 8.6], "Zr from the precursor alone, with no sink for its carbon": [0, 0, 0, 0, 0, 0.0059, 0], "Zr from the precursor alone, if its residues can form solids, and its carbon graphite, with no barrier": [0, 0, 0, 0, 0, 0.03, 0.0065], "atoms from Al(CH3)3 alone, in one dose after a long exposure of the clean face": [0, 0, 0, 0, 0.057, 0.96, 9.3], "still_changing_in_the_last_cycle": "300 °C", "C left in broken ligands by its first dose": [0.13, 2.6, 5.8, 6.4, 7.2, 9.2, 9.5], "at_350_°C_where_the_cycles_give_no_growth": {"left_on_each_nm2": {"Al*": 13, "C*": 1.9, "CCHCHCC*": 0.88, "cyclo[CCCHCHCH]*": 0.79}, "most_limiting_step": "Zr(cyclo[CCHCHCHCH])* → Zr* + cyclo[CCHCHCHCH]*, in the dose and purge of Al(CH3)3. Its barrier on the bare face is 2.25 eV. Made ten times faster both ways, it raises the growth a few cycles later from 4.6e-05 to 0.00042, the most of 36 tried that pile up no residue. Over the last 20 of 200 more cycles the mean growth is 0.00041 with that haste, and 4.9e-05 without. It makes a bare adatom, which real growth may not need."}}, "RPBE": {"outcomes": {"50 to 150 °C": "no growth of ZrAl3", "175 to 250 °C": "no growth of ZrAl3, with solid C favoured", "275 to 300 °C": "no growth of ZrAl3; the co-reactant by itself, from the clean face, goes on depositing its own metal", "325 to 650 °C": "the cycles deposit an excess of the co-reactant's metal; the co-reactant by itself, from the clean face, goes on depositing its own metal"}, "°C": [100, 150, 200, 250, 300, 350, 400], "Zr in a cycle": [0, 0, 0, 0, 0, 0, 0], "Al in a cycle": [0, 0, 0, 0.012, 0.85, 7.3, 49], "Zr from the precursor alone, with no sink for its carbon": [0, 0, 0, 0, 0, 0, 0], "Zr from the precursor alone, if its residues can form solids, and its carbon graphite, with no barrier": [0, 0, 0, 0, 0, 0, 0], "atoms from Al(CH3)3 alone, in one dose after a long exposure of the clean face": [0, 0, 0, 0.062, 0.84, 7.3, 49], "still_changing_in_the_last_cycle": "250 °C", "C left in broken ligands by its first dose": [0, 0, 0, 0, 0, 0, 0], "at_300_°C_where_the_cycles_give_no_growth": {"left_on_each_nm2": {"Al*": 12, "CH*": 0.16, "CH2*": 0.16}}}, "rev-vdW-DF2, if every adsorbate crowds every other": {"50 °C": "no growth of ZrAl3, with solid ZrH2 favoured", "75 to 200 °C": "no growth of ZrAl3, with solid ZrC favoured", "225 to 250 °C": "no growth of ZrAl3, with solid C favoured", "275 to 350 °C": "no growth of ZrAl3, with solid C favoured; the co-reactant by itself, from the clean face, goes on depositing its own metal", "375 to 475 °C": "the cycles deposit an excess of the co-reactant's metal, with solid C favoured; the co-reactant by itself, from the clean face, goes on depositing its own metal", "500 to 650 °C": "the cycles deposit an excess of the co-reactant's metal, off the film's composition, with solid C favoured; the co-reactant by itself, from the clean face, goes on depositing its own metal"}, "rev-vdW-DF2, if a metal atom can join or leave the film with one halogen, as at a kink": {"50 to 125 °C": "no growth of ZrAl3, with solid ZrC favoured", "150 to 300 °C": "no growth of ZrAl3, with solid C favoured", "325 °C": "no growth of ZrAl3, with solid C favoured; the co-reactant by itself, from the clean face, goes on depositing its own metal", "350 to 650 °C": "the cycles deposit an excess of the co-reactant's metal, with solid C favoured; the co-reactant by itself, from the clean face, goes on depositing its own metal"}}, "one_simulated_cycle": {"about": "Cycle 100 of rev-vdW-DF2's simulation at 400 °C, on each nm². Only the largest amounts are given.", "doses": [{"dose": "ZrCp2Cl2", "gases_given_off_less_taken_up": {"C2H2(g)": 0.37, "H2(g)": 0.14}, "left_after_its_purge": {"Al*": 10, "CCHCHCC*": 1.3, "cyclo[CCCHCHCH]*": 0.73, "C*": 0.72, "C2*": 0.52, "Zr(cyclo[CCHCHCHCH])*": 0.46}, "change_in_solids": {"Al(s)": 0.031}}, {"dose": "Al(CH3)3", "gases_given_off_less_taken_up": {"H2(g)": 25, "Al(CH3)3(g)": -12, "CH3(g)": 11, "C2H2(g)": 8.9, "Al(CH3)2Cp(g)": 0.71, "AlCp(g)": 0.6, "CH4(g)": 0.1}, "left_after_its_purge": {"Al*": 10, "CCHCHCC*": 1.1, "cyclo[CCCHCHCH]*": 1.1, "C*": 0.56, "C2*": 0.32}, "change_in_solids": {"Al(s)": 11}}]}, "simulated_window_up_to_400_°C": {"rev-vdW-DF2": "none", "r²SCAN+rVV10": "none", "optB88-vdW": "none", "RPBE": "none", "agreement": "No functional has one.", "rev-vdW-DF2, if every adsorbate crowds every other": "none", "rev-vdW-DF2, if a metal atom can join or leave the film with one halogen, as at a kink": "none"}}